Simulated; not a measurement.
{"material": "amorphous SiO₂/largely crystalline HfO₂ with an oxide layer of 50% Gd and 50% Ge", "family": "dipole layers between amorphous silica and largely crystalline hafnia", "design": {"dopant": "Ge", "codopant": "Gd", "share": 50}, "added_cations_1e14_per_cm2": {"Gd": 3.63, "Ge": 3.63}, "method": "Learned potentials made this structure. NEP89 quenched the two films, and PET-MAD relaxed them, and then, with every mass set to 25 u, melted the middle of the stack at 5000 K, held it at 3200 K for 4.5 ps, cooled it to 1400 K in 9 ps and then to 100 K, and relaxed it. r²SCAN in VASP at 420 eV (PAW, Γ point, dipole correction) then relaxed it for up to 12 steps, towards 0.12 eV/Å. Atoms tagged 0 stayed where the potentials put them, and those tagged 2 moved as one body. A threshold shift is the vacuum step of a blank, which is the same stack with a layer of HfO₂, less this stack's. The learned potential is poor for open 4f shells, so it melted Y in place of Gd, and only the DFT relaxation tells the two apart. There Gd is trivalent, with its 4f electrons held in the core, so their levels are left out of the gap. Our DFT code has no PAW file of Eu, Gd or Yb with 4f in the core, so VASP calculated these cells. The undoped ones are our DFT code's.", "check_against_measurements": "This method missed its check: for six elements, differences between mean shifts were 0.32 V off, where 0.25 was allowed and predicting no change gives 0.44. That supports a large change's direction, and not its size. The other quantities are unchecked. Measured with Gd alone, in other stacks: about −0.35 V from a cap of unknown dose, though +0.11 V without the gate's silicon overlayer (Caraveo-Frescas et al., Applied Physics Letters, 2012). No measured shift was compared for Ge.", "limits": "There is no silicon channel, gate metal or fixed charge, and the layer was put at the interface by hand. The potentials have no explicit long-range electrostatics. PET-MAD's energies favour large dipoles more than r²SCAN's do, so it probably exaggerates differences between layers. The slab's free faces can set its gap. The melt's height is fixed by an assumed volume for each oxide, which the added thickness mostly repeats.", "note": "This is one small glass. Its step scatters from glass to glass by 0.6 to 1.2 V, depending on the layer, so only the mean of many is a prediction. A state's shares are of its weight inside VASP's PAW spheres, and another division would give other shares.", "zero_of_the_shifts": "The blank only adds HfO₂ to HfO₂, which should shift nothing, yet its vacuum step lies 0.26 ± 0.05 V from that of the stack with no layer, for an unknown cause. So the zero of these shifts is unsure by about that much, and those from the blank were mostly more negative than the measured ones.", "threshold_shift_of_all_cells_V": {"mean": -0.28, "standard_error": 0.069, "cells": 125, "mean_from_the_stack_with_no_layer": -0.024}, "r2SCAN": {"vacuum_step_hafnia_less_silica_eV": -1.31, "slab_gap_eV": 3.919, "highest_filled_state_shares": {"O": 0.95, "Si": 0.01, "Hf": 0.0, "Gd": 0.04, "Ge": 0.0}, "lowest_empty_state_shares": {"O": 0.31, "Si": 0.01, "Hf": 0.38, "Gd": 0.1, "Ge": 0.19}, "threshold_shift_V": 0.256, "largest_force_left_eV_per_angstrom": 0.37, "dopants": {"Gd": {"effective_coordination_number": 5.25, "oxygen_bond_angstrom": 2.294, "share_of_its_oxygens_on_Si": 0.63, "share_of_its_oxygens_on_Hf": 0.26}, "Ge": {"effective_coordination_number": 3.96, "oxygen_bond_angstrom": 1.763, "share_of_its_oxygens_on_Si": 0.08, "share_of_its_oxygens_on_Hf": 0.54}}, "Si_O_Si_bridges": 39, "oxygens_on_one_Si": 18, "O_O_bonds": 0}, "structure_from_the_learned_potentials": {"cell_angstrom": [10.5, 10.5, 29.0], "elements": "O Si O O O Si Si Si Si O O Si O O Si O O Si O O O Si O O O O O Si Si Si O O O O O Si O Si O Si O O O Si Si O O O Si Si O O Si O Si O O O O O O Si O O Si O O O O O O Si Hf O O Hf O Hf O Hf O O Hf O Hf O O O O O Hf Hf Hf O O Hf O O O Hf O Hf O Hf O O O O Hf Hf Hf Hf O Hf O O O Hf O O O O O Hf O Hf O O O O Hf O O O O Hf O O O O O Hf O O Gd O Ge O O Gd Gd O O O Ge O Ge O O O O O Gd O Ge O", "tags": "0001011010000111101011011110001101000101110000011001111010000110010101112222112111222211111122212211222211112211122221122121221111122111212222111111111111111111111111", "positions_angstrom": [[9.705, 2.914, 5.169], [5.353, 4.503, 6.58], [2.316, 9.972, 5.694], [5.849, 3.902, 10.538], [0.91, 6.389, 7.51], [1.55, 8.6, 10.826], [9.229, 9.603, 10.931], [0.956, 6.766, 5.91], [5.107, 7.986, 16.985], [6.154, 0.969, 7.775], [7.594, 1.298, 5.607], [10.492, 2.656, 8.319], [0.578, 3.699, 7.224], [8.3, 8.407, 10.253], [4.727, 2.76, 10.898], [1.492, 7.336, 9.836], [1.88, 9.988, 10.055], [9.18, 1.547, 5.946], [4.989, 9.944, 10.025], [6.654, 5.392, 6.201], [1.236, 9.916, 16.801], [4.242, 9.665, 11.499], [1.204, 1.643, 8.697], [3.573, 0.493, 12.032], [8.524, 9.063, 14.488], [5.466, 2.157, 12.217], [8.65, 3.877, 11.782], [7.882, 5.614, 7.206], [3.874, 9.891, 6.23], [2.011, 6.292, 8.695], [1.682, 7.431, 17.791], [6.612, 6.3, 9.926], [5.508, 2.968, 6.063], [1.444, 1.62, 18.108], [10.183, 0.298, 5.596], [0.75, 9.684, 6.159], [4.953, 0.424, 5.528], [8.082, 6.969, 9.556], [9.308, 1.839, 7.544], [2.282, 4.701, 11.166], [0.087, 8.808, 11.536], [3.24, 3.327, 11.422], [0.666, 5.363, 5.087], [6.073, 1.426, 6.21], [3.725, 6.947, 6.393], [9.153, 5.271, 6.361], [5.13, 4.514, 8.201], [2.336, 4.946, 9.533], [9.719, 4.489, 10.779], [10.303, 4.247, 5.903], [4.221, 5.457, 5.935], [9.921, 3.408, 9.584], [0.798, 0.133, 9.075], [10.048, 2.784, 16.324], [6.294, 4.816, 9.306], [3.804, 10.355, 7.794], [9.837, 0.072, 9.763], [2.442, 7.147, 5.457], [4.506, 8.368, 6.156], [0.769, 9.697, 7.792], [0.193, 8.203, 5.693], [9.213, 10.459, 14.744], [8.357, 0.041, 11.882], [7.91, 7.113, 7.856], [4.909, 0.551, 8.744], [1.822, 8.133, 14.832], [7.689, 4.542, 8.427], [4.498, 1.91, 9.541], [3.37, 6.848, 7.989], [2.938, 8.505, 11.702], [9.26, 5.954, 10.129], [0.997, 2.871, 17.0], [0.907, 6.613, 23.474], [0.899, 2.611, 21.906], [0.907, 5.136, 22.09], [4.405, 1.359, 23.487], [8.058, 9.8, 19.147], [2.477, 10.21, 18.384], [2.657, 5.462, 23.906], [0.745, 2.853, 19.721], [7.439, 3.563, 14.65], [5.197, 8.816, 12.538], [6.154, 4.022, 22.38], [6.157, 0.211, 23.913], [0.903, 1.356, 23.486], [7.903, 10.389, 22.092], [6.319, 1.372, 19.885], [2.7, 6.406, 20.155], [2.66, 3.33, 20.283], [4.519, 3.8, 18.133], [6.253, 5.03, 18.371], [4.506, 2.614, 19.78], [7.905, 6.612, 23.477], [4.402, 7.86, 21.899], [0.905, 10.391, 22.085], [3.781, 4.292, 16.237], [2.654, 2.653, 23.861], [7.9, 2.612, 21.901], [5.815, 6.049, 13.576], [9.703, 10.114, 18.092], [6.158, 7.902, 23.854], [7.904, 1.36, 23.485], [4.406, 10.387, 22.098], [2.655, 4.02, 22.385], [9.574, 3.829, 20.31], [7.829, 6.455, 15.174], [3.059, 0.271, 14.814], [6.758, 1.051, 17.094], [6.155, 9.274, 22.382], [9.654, 9.277, 22.371], [8.107, 2.278, 16.202], [1.117, 7.582, 19.746], [9.582, 1.495, 19.184], [4.406, 6.607, 23.482], [2.649, 7.905, 23.852], [9.647, 2.656, 23.863], [7.901, 7.862, 21.892], [4.328, 7.461, 19.851], [5.802, 5.061, 16.333], [9.656, 5.467, 23.904], [4.404, 5.136, 22.091], [7.614, 3.47, 17.955], [9.655, 7.907, 23.842], [6.014, 10.389, 18.521], [4.402, 2.608, 21.901], [2.654, 9.273, 22.377], [4.056, 0.903, 18.853], [0.712, 9.63, 19.316], [2.788, 5.91, 15.539], [6.188, 6.445, 19.87], [7.727, 7.785, 19.471], [9.656, 0.212, 23.902], [6.155, 5.46, 23.905], [9.641, 7.422, 19.927], [2.87, 9.005, 20.107], [7.968, 2.56, 19.754], [2.65, 0.21, 23.905], [4.185, 9.179, 17.698], [7.904, 5.139, 22.089], [0.907, 7.861, 21.888], [6.152, 2.653, 23.856], [9.653, 4.024, 22.385], [6.186, 3.87, 20.185], [5.909, 8.989, 20.189], [6.763, 8.125, 13.886], [8.318, 1.26, 14.328], [8.894, 6.789, 16.562], [2.219, 3.013, 15.957], [5.068, 7.982, 15.386], [3.508, 1.954, 13.556], [7.663, 2.144, 12.474], [9.331, 8.311, 17.251], [7.967, 6.192, 17.971], [10.424, 6.124, 15.961], [1.475, 6.924, 16.157], [2.892, 5.769, 12.168], [6.616, 5.085, 14.787], [4.518, 3.538, 14.662], [0.254, 0.025, 14.204], [0.954, 4.046, 18.135], [6.544, 8.467, 17.6], [4.647, 6.669, 17.859], [3.674, 7.13, 13.539], [9.201, 0.392, 16.336], [1.63, 9.908, 15.101], [0.697, 4.538, 11.506]]}, "structure_after_r2SCAN": {"cell_angstrom": [10.5, 10.5, 29.0], "elements": "O Si O O O Si Si Si Si O O Si O O Si O O Si O O O Si O O O O O Si Si Si O O O O O Si O Si O Si O O O Si Si O O O Si Si O O Si O Si O O O O O O Si O O Si O O O O O O Si Hf O O Hf O Hf O Hf O O Hf O Hf O O O O O Hf Hf Hf O O Hf O O O Hf O Hf O Hf O O O O Hf Hf Hf Hf O Hf O O O Hf O O O O O Hf O Hf O O O O Hf O O O O Hf O O O O O Hf O O Gd O Ge O O Gd Gd O O O Ge O Ge O O O O O Gd O Ge O", "tags": "0001011010000111101011011110001101000101110000011001111010000110010101112222112111222211111122212211222211112211122221122121221111122111212222111111111111111111111111", "positions_angstrom": [[9.705, 2.914, 5.169], [5.353, 4.503, 6.58], [2.316, 9.972, 5.694], [5.884, 3.873, 10.522], [0.91, 6.389, 7.51], [1.665, 8.587, 10.819], [9.324, 9.51, 10.963], [0.956, 6.766, 5.91], [5.652, 8.126, 16.691], [6.154, 0.969, 7.775], [7.594, 1.298, 5.607], [10.492, 2.656, 8.319], [0.578, 3.699, 7.224], [8.384, 8.346, 10.265], [4.75, 2.734, 10.843], [1.528, 7.321, 9.847], [1.933, 9.977, 10.029], [9.18, 1.547, 5.946], [5.052, 10.0, 10.018], [6.654, 5.392, 6.201], [1.645, 9.922, 16.635], [4.319, 9.728, 11.49], [1.204, 1.643, 8.697], [3.53, 0.474, 12.075], [9.048, 9.12, 14.513], [5.52, 2.054, 12.104], [8.687, 3.939, 11.75], [7.882, 5.614, 7.206], [3.874, 9.891, 6.23], [2.011, 6.292, 8.695], [2.247, 7.516, 17.55], [6.649, 6.29, 9.938], [5.508, 2.968, 6.063], [1.917, 1.721, 17.797], [10.183, 0.298, 5.596], [0.75, 9.684, 6.159], [4.953, 0.424, 5.528], [8.123, 6.938, 9.536], [9.308, 1.839, 7.544], [2.345, 4.69, 11.114], [0.2, 8.761, 11.549], [3.282, 3.313, 11.368], [0.666, 5.363, 5.087], [6.073, 1.426, 6.21], [3.725, 6.947, 6.393], [9.153, 5.271, 6.361], [5.13, 4.514, 8.201], [2.326, 4.914, 9.478], [9.784, 4.512, 10.76], [10.303, 4.247, 5.903], [4.221, 5.457, 5.935], [9.937, 3.388, 9.598], [0.824, 0.128, 9.085], [10.556, 2.965, 16.038], [6.299, 4.817, 9.305], [3.804, 10.355, 7.794], [9.882, 0.07, 9.85], [2.442, 7.147, 5.457], [4.506, 8.368, 6.156], [0.769, 9.697, 7.792], [0.193, 8.203, 5.693], [9.719, 10.556, 14.61], [8.37, -0.249, 12.016], [7.91, 7.113, 7.856], [4.909, 0.551, 8.744], [2.381, 8.225, 14.616], [7.689, 4.542, 8.427], [4.463, 1.924, 9.481], [3.37, 6.848, 7.989], [3.105, 8.489, 11.603], [9.327, 5.946, 10.073], [1.513, 2.988, 16.695], [1.481, 6.796, 23.155], [1.472, 2.794, 21.586], [1.48, 5.32, 21.771], [4.978, 1.542, 23.167], [8.604, 9.972, 18.897], [3.032, 10.318, 18.112], [3.23, 5.646, 23.587], [1.31, 3.02, 19.416], [7.845, 3.637, 14.441], [5.383, 8.92, 12.429], [6.728, 4.206, 22.061], [6.73, 0.394, 23.593], [1.477, 1.539, 23.166], [8.476, 10.573, 21.772], [6.886, 1.568, 19.54], [3.297, 6.58, 19.885], [3.224, 3.477, 19.967], [5.087, 3.922, 17.838], [6.788, 5.208, 18.06], [5.074, 2.764, 19.482], [8.479, 6.795, 23.157], [4.975, 8.043, 21.579], [1.478, 10.574, 21.765], [4.326, 4.396, 15.99], [3.227, 2.836, 23.541], [8.474, 2.796, 21.581], [6.341, 6.176, 13.238], [10.283, 10.305, 17.898], [6.731, 8.086, 23.534], [8.478, 1.544, 23.165], [4.98, 10.571, 21.778], [3.228, 4.204, 22.065], [10.16, 4.01, 19.992], [8.35, 6.602, 14.812], [3.556, 0.395, 14.955], [7.231, 1.186, 16.773], [6.728, 9.457, 22.062], [10.228, 9.46, 22.051], [8.61, 2.427, 15.978], [1.666, 7.701, 19.484], [10.114, 1.668, 18.944], [4.979, 6.79, 23.162], [3.222, 8.088, 23.532], [10.221, 2.84, 23.543], [8.474, 8.045, 21.572], [4.909, 7.641, 19.551], [6.285, 5.225, 16.014], [10.23, 5.651, 23.585], [4.978, 5.319, 21.772], [8.139, 3.616, 17.66], [10.229, 8.091, 23.522], [6.559, 10.544, 18.249], [4.975, 2.792, 21.582], [3.227, 9.457, 22.057], [4.574, 1.048, 18.592], [1.266, 9.741, 19.105], [3.291, 5.967, 15.313], [6.772, 6.633, 19.533], [8.341, 7.94, 19.087], [10.23, 0.396, 23.583], [6.729, 5.644, 23.585], [10.205, 7.463, 19.638], [3.443, 9.165, 19.814], [8.522, 2.77, 19.474], [3.224, 0.394, 23.586], [4.712, 9.295, 17.435], [8.478, 5.323, 21.77], [1.481, 8.045, 21.568], [6.726, 2.837, 23.536], [10.227, 4.208, 22.066], [6.741, 4.056, 19.885], [6.463, 9.166, 19.889], [7.284, 8.361, 13.487], [8.847, 1.346, 14.115], [9.376, 7.04, 16.216], [2.729, 3.108, 15.634], [5.619, 8.095, 15.099], [3.645, 2.069, 13.578], [7.718, 2.184, 12.44], [9.757, 8.445, 17.182], [8.46, 6.321, 17.586], [10.909, 6.356, 15.654], [2.004, 7.016, 15.925], [3.05, 5.766, 12.034], [7.144, 5.254, 14.487], [4.996, 3.607, 14.415], [0.766, 0.108, 14.036], [1.562, 4.18, 17.814], [7.074, 8.644, 17.309], [5.2, 6.805, 17.571], [4.146, 7.103, 13.297], [9.739, 0.588, 16.169], [2.131, 9.963, 14.958], [0.76, 4.553, 11.487]]}, "run_times": ["melt and quench of 2 cells with the learned potential PET-MAD, 64 runs (166 atoms): 2,104 to 4,694 s each on 4 vCPUs (AMD EPYC, Intel Xeon).", "r²SCAN relaxation in VASP, 128 runs (166 atoms): 551 to 18,823 s each on 16 vCPUs (AMD EPYC, Intel Xeon).", "HSE06 single point in VASP, 4 runs (166 atoms): 1,430 to 2,333 s each on 16 vCPUs (AMD EPYC, Intel Xeon)."]}